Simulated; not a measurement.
{"formula": "NdErSe3", "space_group": "Cmcm", "property": "refractive index and optical absorption", "method": {"name": "r²SCAN+rVV10 by independent particles, moved to HSE06's gap, without excitons, local fields, phonons or spin–orbit coupling", "program": "our DFT code", "known_error": "We have no test with 4f electrons held in the core, and in our tests on 54 other crystals with direct gaps over 1.2 eV, it missed the refractive index measured below the gap by 3% on average."}, "notes": ["The 4f electrons of Nd and Er are held in the core, so every transition from or to them is missing, and the real crystal can absorb light below these onsets.", "The onsets share the error of HSE06's gap. In our tests on six semiconductors with 4f electrons in the core, HSE06's gap was narrower than the measured one, mostly an edge of absorption, by 0.35 eV on average and by up to 0.6.", "Coordinates of k are in the reciprocal axes of the conventional cell.", "The remaining notes are on the crystal's structure and ground state.", "Nd and Er are calculated as trivalent, with their 4f electrons held in the core, so those moments and levels are left out. Their PAW files are pslibrary's, regenerated with an added f projector that was set by agreement with VASP."], "caution": "Some of these results are doubtful; see the notes after them.", "structure": {"cell": {"a": 4.015, "b": 13.085, "c": 9.951}, "sites": [["Nd", "4c", 0, 0.2517, 0.25], ["Er", "4a", 0, 0, 0], ["Se", "4c", 0, 0.9125, 0.25], ["Se", "8f", 0, 0.3562, 0.564]], "relaxed_in": "r²SCAN+rVV10", "starting_structure": "a guess, made by putting other elements into another crystal's structure, and relaxing or resizing it with learned potentials"}, "values": {"refractive_index_at_long_wavelengths": 2.74, "electronic_permittivity": 7.51, "refractive_index_at_589_nm": 3.11, "refractive_index_at_589_nm_by_polarisation": {"along a": 3.26, "along b": 3.06, "along c": 3.0}, "birefringence_at_long_wavelengths": 0.098, "birefringence_at_589_nm": 0.255, "abbe_number": null, "onset_of_direct_absorption_at_1_per_μm_eV": 2.11, "onset_above_band_gap_eV": 1.03, "onset_of_direct_absorption_at_10_per_μm_eV": 2.87, "direct_absorption_at_589_nm_per_μm": 0.99, "efficiency_of_an_ideal_solar_cell_0.5_μm_thick_by_direct_absorption_percent": 9.9}, "ground_state": {"method": "r²SCAN+rVV10", "program": "our DFT code", "energy_above_hull_meV_per_atom": 0, "magnetic_order_without_4f_moments": "none"}, "notes_on_the_results": {"notes": ["Every transition is moved up by 0.39 eV, which makes the least direct gap 1.56 eV, as in HSE06. The band gap in HSE06 is 1.08 eV, and without phonons nothing is absorbed between the two.", "The transition across r²SCAN+rVV10's least direct gap, at a point near k = (0, 0.67, 0), is forbidden or nearly so: its Kane energy 2|p|²/m is under 0.01 eV. The first transition at that point whose mean Kane energy is 1 eV or more lies 1.89 eV higher.", "Direct absorption that is under 1 per μm, but can still matter in a thick piece, begins at the least direct gap of 1.56 eV.", "Some polarisation reaches 1 per μm at 2.05 eV, and at 2.14 eV all of them do, a spread of 0.09 eV. By axis, it is first reached at 2.14 eV along a, 2.05 eV along b and 2.06 eV along c.", "Up to 9 eV, the mean ε₂, smoothed by 0.1 eV, has peaks of 12 at 4.7 eV and 12 at 5.5 eV.", "Light of 589 nm lies above the direct gap, so the index there is the real part of a complex one, which we haven't tested and which can change fast with the wavelength. The mean index rises by 0.1806 from 656 to 486 nm, for an Abbe number of 11.7, which doesn't count, since the crystal absorbs at or near those wavelengths.", "Sunlight (AM1.5G) offers 44.6 mA/cm² above the band gap of 1.08 eV, of which a film 500 nm thick on a mirror, with no reflection at its front, absorbs 14.2 by direct transitions. With only the radiative loss of a perfect absorber with that gap, a film's efficiency would be 9.9%. With so indirect a gap a real film also absorbs with a phonon's help, as silicon does, and could be far more efficient.", "The remaining notes are on the crystal's structure and ground state.", "At its size, the gap in r²SCAN+rVV10 is typically 20 to 40% too narrow, by our tests, and can be under half the real one."]}, "run_times": {"this_property": ["Our DFT code, HSE06 single point with band energies (10 atoms, 81 k-points, bands at 3 k-points): 3.5 min on 16 vCPUs (Intel Xeon).", "Our DFT code, r²SCAN+rVV10 single point with independent-particle optics (10 atoms, 144 k-points, 138 bands, k·p interpolation between the k-points): 2.5 min on 4 vCPUs (Intel Xeon).", "Our DFT code, r²SCAN+rVV10 single point with independent-particle optics (10 atoms, 144 k-points, 1 k-point for the optics, 36 empty bands): 46 s on 4 vCPUs (Intel Xeon).", "Together these used 70 vCPU-minutes."]}}